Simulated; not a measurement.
{"formula": "MgGa2Te4", "space_group": "I-42m", "property": "large polarons", "method": {"name": "r²SCAN+rVV10, by Fröhlich's model and Feynman's solution of it, from the band masses, the Born charges and the vibrations at Γ, with the response to a field in r²SCAN", "program": "dft", "known_error": "In our tests on six simple semiconductors and halides, the electrons' coupling lay within 20% of the value that follows from measurements in five (listed by Devreese, arXiv:cond-mat/0004497) and was half of it in CuCl (whose measured phonon we took from memory), and holes, edges of d or f bands and compounds of Pb, Bi or Po weren't tested."}, "notes": ["Spin–orbit coupling is left out. Where an edge is made of the levels of Te, other than s levels, it can change that carrier's mass severalfold, and the other values change with the mass.", "Masses are in electron masses, at the polar phonons' energy from each band edge, and α is the Fröhlich coupling. The model leaves out short-range forces, which can trap a carrier whatever its α.", "Here k is in the reciprocal vectors of the cell that is given.", "The remaining notes are on the crystal's structure and ground state.", "Without spin–orbit coupling, a narrow gap in r²SCAN+rVV10 of a compound of Sb, Te, Hg or Tl can be too wide as well as too narrow.", "With spin–orbit coupling a gap in r²SCAN+rVV10 is usually too narrow, so it needn't be nearer the real one than the gap without."], "caution": "Some of these results are doubtful; see the notes after them.", "structure": {"cell": {"a": 5.957, "c": 12.484}, "sites": [["Mg", "2a", 0, 0, 0], ["Ga", "4d", 0, 0.5, 0.25], ["Te", "8i", 0.2255, 0.2255, 0.3773]], "relaxed_in": "r²SCAN+rVV10", "starting_structure": "a calculated one from the Alexandria database"}, "values": {"electron_frohlich_coupling": 0.259, "electron_polaron_binding_meV": 7.0, "electron_polaron_mass_m_e": 0.15, "hole_frohlich_coupling": 0.559, "hole_polaron_binding_meV": 15, "hole_polaron_mass_m_e": 0.58, "mean_longitudinal_polar_phonon_meV": 27}, "ground_state": {"method": "r²SCAN+rVV10", "program": "dft", "energy_above_hull_meV_per_atom": 19, "magnetic_order": "none"}, "notes_on_the_results": {"notes": ["ε∞ is 8.03 and ε₀ is 10.6, and 1/ε∞ − 1/ε₀, as a mean over directions, is 0.0302. The longitudinal polar modes that screen most lie between 23 and 34 meV.", "Electrons, at Γ: the conductivity mass is 0.15, and α uses ⟨√m⟩² = 0.14. Summed over the polar modes, α is 0.26, and with a mean phonon of 27 meV the length √(ħ/2mω) is 31.4 Å. The polaron is bound by 7.0 meV, and its mass is 0.15. Another valley at the zone-boundary point k = (0.5, 0.5, 0), 0.05 eV further from the gap, is left out.", "Holes, at Γ: the conductivity mass is 0.49, and α uses ⟨√m⟩² = 0.66, over 2 bands. Summed over the polar modes, α is 0.56, and with a mean phonon of 27 meV the length √(ħ/2mω) is 14.6 Å. The polaron is bound by 15.2 meV, and its mass is 0.58. With the band's anisotropy, the coupling adds to the polaron's mass, to first order, as α = 0.96 would in a round band. By direction and band, the masses run from about 0.12 to 16 or more, so one mass stands for them only roughly. The band is no ellipsoid, and by a rough estimate its warping could change the polaron's mass by a tenth to a fifth.", "Each band within 0.12 eV of an edge is calculated out to 0.4 Å⁻¹ from it, and interpolated smoothly between the calculated directions. The conductivity mass is from the carriers' mean squared speed in those bands, by Boltzmann's weights. Their kT is set to two fifths of the phonons' energy, so that a parabolic band's current would be carried at that energy.", "For the coupling and the range of masses, a band is taken as a parabola in each direction, which understates α and the polaron's mass where it flattens further out. Where it doesn't reach the phonons' energy, the parabola is fitted where it comes nearest to that, and is rough. In the coupling, a split-off band counts by its Boltzmann factor at 300 K, or is left out if it's over 0.04 eV away and flat in some direction. A polaron's mass is the conductivity mass times the factor that Feynman's whole solution gives for the ellipsoid that best fits its band.", "With so narrow a calculated gap, ε∞ and a light band's mass can be far off, and the polarons' values with them.", "The remaining notes are on the crystal's structure and ground state.", "The crystal lies 19 meV per atom above another structure of this formula, one built by analogy with a form of ZnGa₂Te₄, in space group I-4."]}, "run_times": {"this_property": ["r²SCAN+rVV10 finite-difference Γ-point phonons with their ground state (7 atoms, 147 k-points): 91 s on 16 vCPUs (Intel Xeon).", "r²SCAN DFPT permittivity and Born charges with their ground state (7 atoms, 147 k-points, 8×8×8 k-mesh for the density and further k-points of its own for the field's response): 1.8 min on 16 vCPUs (Intel Xeon).", "r²SCAN+rVV10 single point with band energies, 4 runs (7 atoms, 147 k-points): from 14 s (bands at 7 k-points) to 24 s (bands at 49 k-points) on 4 vCPUs (Intel Xeon), summing to 66 s.", "r²SCAN+rVV10 single point with band energies (7 atoms, 147 k-points, bands at 169 k-points): 48 s on 4 vCPUs (Intel Xeon).", "Together these used 61 vCPU-minutes."]}}